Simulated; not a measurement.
{"formula": "Y3Mg3CuAuGa", "space_group": "P-6", "property": "orbital make-up of the electronic states", "method": {"name": "r²SCAN, with Löwdin's projections of the states", "program": "our DFT code", "known_error": "In our tests on 61 crystals, our DFT code and VASP agreed within 0.05 eV on a centre and 1 point on a share nine times in ten, but another choice of orbitals often changes a share by 10 to 60% of itself, and typically moves a centre by 0.1 eV, or by 0.3 for an early metal's d and 0.7 for a metal's p."}, "notes": ["Our DFT code projects the states on free atoms' orbitals, made orthogonal by Löwdin's method, and our own script averages over energy, so counts and shares are approximate.", "A shell's centre is the mean energy of the middle 80% of its filled states, over all its element's atoms, and its marks are the means around their 10% and 90% points. Its count includes its share of the bonds, so a formally empty shell has one too.", "Energies are from the Fermi level, and states are counted down to −12 eV, or −17 for Y 4d, Ga 4s and Ga 4p. A shell may have gaps between its marks, so its centre is a mean and needn't be a level. Weight in a distant band can pull a mark far out, and the centre too.", "Densities of states are of both spins, and are converged to about 5%, except beside narrow peaks and in dips. Those at the Fermi level are averaged over about 0.1 eV, so beside a steep edge they take in its tail.", "The rest of the states lies in shells that aren't named, such as most elements' outer s, or in no orbital, as between the atoms. Most metals' empty p shells aren't projected on, so their neighbours' counts and shares take in part of that weight.", "The d shell of Y is wide enough to take in part of the neighbours' states, so its weight in the filled states and at the Fermi level can be too high.", "These states are calculated without spin–orbit coupling, which would split Au 5d."], "structure": {"cell": {"a": 7.614, "c": 3.985}, "sites": [["Y", "3j", 0.0059, 0.4142, 0], ["Mg", "3k", -0.0018, 0.758, 0.5], ["Cu", "1a", 0, 0, 0], ["Au", "1d", "1/3", "2/3", 0.5], ["Ga", "1f", "2/3", "1/3", 0.5]], "relaxed_in": "r²SCAN", "starting_structure": "a calculated one from the Open Quantum Materials Database"}, "values": {"filled_shells": {"Y 4d": {"electrons_per_atom": 2.3, "centre_eV": -1.73, "lower_mark_eV": -5.2, "upper_mark_eV": -0.2}, "Cu 3d": {"electrons_per_atom": 9.8, "centre_eV": -3.05, "lower_mark_eV": -3.3, "upper_mark_eV": -2.6}, "Au 5d": {"electrons_per_atom": 9.6, "centre_eV": -5.15, "lower_mark_eV": -5.4, "upper_mark_eV": -4.7}, "Ga 4s": {"electrons_per_atom": 1.3, "centre_eV": -6.19, "lower_mark_eV": -7.2, "upper_mark_eV": -3.4}, "Ga 4p": {"electrons_per_atom": 3.0, "centre_eV": -1.61, "lower_mark_eV": -3.7, "upper_mark_eV": -0.3}}, "states_at_the_fermi_level_per_eV_per_atom": 0.61, "mean_states_per_eV_per_atom_in_ranges_from_the_fermi_level": {"−1.5 to 0 eV": 0.61, "−0.3 to 0 eV": 0.82, "0 to 0.3 eV": 0.52, "0 to 1.5 eV": 0.58}, "shares_at_the_fermi_level_percent": {"Y 4d": 59, "Ga 4p": 10, "Cu 3d": 1, "Au 5d": 1, "the rest": 29}, "states_at_the_fermi_level_per_eV_per_atom_of_its_element": {"Y 4d": 1.07, "Cu 3d": 0.052, "Au 5d": 0.05, "Ga 4s": 0.02, "Ga 4p": 0.53}}, "ground_state": {"method": "r²SCAN", "program": "our DFT code", "energy_above_hull_meV_per_atom": 13, "magnetic_order": "none"}, "notes_on_the_results": {"notes": ["Within 1.5 eV of the Fermi level the density of states, per eV and atom and averaged over about 0.1 eV, is highest (1.05) at +1.40 eV. Within 1.5 eV of the Fermi level it is lowest (0.36) at −1.10 eV."]}, "run_times": {"this_property": ["Our DFT code, r²SCAN single point with density of states (9 atoms, 324 k-points, 1,700-point k-mesh for the density of states): 26 s on 16 vCPUs (AMD EPYC)."]}}